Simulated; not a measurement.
{"formula": "Cs2Li2NiF6", "space_group": "C2/m", "property": "refractive index and optical absorption", "method": {"name": "r²SCAN+U by independent particles, moved to HSE06's gap, without excitons, local fields, phonons or spin–orbit coupling", "program": "dft", "known_error": "We have no test on magnets, and in our tests on 54 other crystals with direct gaps over 1.2 eV, it missed the refractive index measured below the gap by 3% on average."}, "notes": ["In a magnet one shift for all transitions is crude, and those within an ion's own shell, which colour many such crystals, are missing.", "The onsets share the error of HSE06's gap. In our tests on 44 magnetic insulators of 3d metals, HSE06 missed the measured gap, mostly an edge of absorption, by 0.7 eV on average, and was usually too wide.", "The remaining notes are on the crystal's structure and ground state.", "In our tests on five chlorides and bromides, the gap in r²SCAN with a U was up to 1.5 eV too narrow. We have tested no fluoride, whose gap may be several eV too narrow.", "r²SCAN+U can choose the wrong magnetic order, or give one to a crystal that really has none."], "caution": "The crystal's structure or ground state is in some doubt; see the notes after the results.", "structure": {"cell": {"a": 10.398, "b": 6.013, "c": 7.163, "beta": 133.24}, "sites": [["Cs", "4i", 0.228, 0, 0.7203], ["Li", "4i", 0.4934, 0, 0.3265], ["Ni", "2a", 0, 0, 0], ["F", "4i", 0.3005, 0, 0.3071], ["F", "8j", 0.0055, 0.2344, 0.8071]], "relaxed_in": "r²SCAN+U (U = 2.4 eV on Ni)", "starting_structure": "a calculated one from the Alexandria database"}, "values": {"refractive_index_at_long_wavelengths": 1.53, "electronic_permittivity": 2.35, "refractive_index_at_589_nm": 1.54, "refractive_index_at_589_nm_by_polarisation": {"along c": 1.54, "along b": 1.54, "perpendicular to the bc plane": 1.55}, "birefringence_at_long_wavelengths": 0.014, "birefringence_at_589_nm": 0.015, "abbe_number": 83, "onset_of_direct_absorption_at_1_per_μm_eV": 7.03, "onset_above_band_gap_eV": 1.14, "onset_of_direct_absorption_at_10_per_μm_eV": 8.15, "direct_absorption_at_589_nm_per_μm": 0, "efficiency_of_an_ideal_solar_cell_0.5_μm_thick_by_direct_absorption_percent": 0.0}, "ground_state": {"method": "r²SCAN+U", "program": "dft", "energy_above_hull_meV_per_atom": 64, "magnetic_order": "ferromagnetic", "kind_of_order_is_decided_in_this_method": false}, "notes_on_the_results": {"notes": ["Every transition is moved up by 1.11 eV, which makes the least direct gap 5.96 eV, as in HSE06. The band gap in HSE06 is 5.88 eV, and without phonons nothing is absorbed between the two.", "The transition across r²SCAN+U's least direct gap, at Γ, is forbidden or nearly so: its Kane energy 2|p|²/m is under 0.01 eV. The first transition at that point whose mean Kane energy is 1 eV or more lies 2.85 eV higher.", "Direct absorption that is under 1 per μm, but can still matter in a thick piece, begins at the least direct gap of 5.96 eV.", "Some polarisation reaches 1 per μm at 7.01 eV, and each has done so by 7.28 eV. But they don't all reach it at once until 7.58 eV.", "Up to 13 eV, the mean ε₂, smoothed by 0.1 eV, has peaks of 0.39 at 8.2 eV, 1.0 at 9.4 eV and 2.2 at 12.0 eV.", "The remaining notes are on the crystal's structure and ground state.", "The magnetic order is undecided, since the lowest states are too close to rank with confidence.", "The gap depends on the order: in r²SCAN+U and on the same k-points, another state, with opposed spins and no net moment, has a gap that is 0.09 eV wider."]}, "run_times": {"this_property": ["HSE06 single point with band energies (11 atoms, 3×3×3 k-mesh, bands at 7 k-points, spin-polarised): 43 s on 16 vCPUs (Intel Xeon).", "r²SCAN+U single point with independent-particle optics (11 atoms, 6×6×6 k-mesh, 83 bands, k·p interpolation between the k-points, spin-polarised): 47 s on 16 vCPUs (Intel Xeon).", "r²SCAN+U single point with independent-particle optics (11 atoms, 6×6×6 k-mesh, 1 k-point for the optics, 27 empty bands, spin-polarised): 33 s on 16 vCPUs (Intel Xeon).", "Together these used 33 vCPU-minutes."]}}